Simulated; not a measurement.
{"formula": "Fe4RhPd4", "space_group": "I4/mmm", "property": "Bader charges", "method": {"name": "r²SCAN, with Bader's analysis of the density", "program": "our DFT code", "known_error": "In our tests on over 100 crystals, our DFT code's and VASP's mean charges of an element differed by 0.01 e in the median, and by about 0.3 e at most, in perchlorates, where our DFT code's match a calculation with all the electrons."}, "notes": ["A Bader charge is not an oxidation state: in a salt it's usually smaller, and in an alloy it also counts how the atoms share the space.", "Our own script averages the atoms' charges, and gives any maximum of the density on a bond between two like atoms of a non-metal or metalloid to those atoms.", "Electrons between the atoms, as in an electride, count as an atom's unless the density has a maximum there.", "The remaining notes are on the crystal's structure and ground state.", "r²SCAN puts the magnetic metals Cr, Fe and Co too low in energy beside many of their compounds, so one that has been made can seem unstable, most of all where that element is among its competing phases.", "r²SCAN can give a metal moments that are too large, or that the real one lacks, and can choose the wrong order."], "caution": "The crystal's structure or ground state is in some doubt; see the notes after the results.", "values": {"mean_charges_e": {"Fe": 0.52, "Rh": -0.29, "Pd": -0.44}, "mean_basin_volumes_Å3": {"Fe": 11.5, "Rh": 15.7, "Pd": 15.7}}, "structure": {"cell": {"a": 7.865, "c": 4.028}, "sites": [["Fe", "8i", 0.3336, 0, 0], ["Rh", "2a", 0, 0, 0], ["Pd", "8h", 0.3298, 0.3298, 0]], "relaxed_in": "r²SCAN", "starting_structure": "a calculated one from the Alexandria database"}, "ground_state": {"method": "r²SCAN", "program": "our DFT code", "energy_above_hull_meV_per_atom": 87, "magnetic_order": "ferromagnetic"}, "notes_on_the_results": {"notes": ["The remaining notes are on the crystal's structure and ground state.", "The ground state leaves out spin–orbit coupling, which is strong on Rh, and can change or remove the moments, and with them the order and any gap."]}, "run_times": {"this_property": ["Our DFT code, r²SCAN single point with Bader charges (9 atoms, 768 k-points, spin-polarised): 2.2 min on 4 vCPUs (Intel Xeon)."]}}